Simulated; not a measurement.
{"formula": "Ag3SbSe4", "space_group": "Pmn2_1", "property": "point defect", "of": {"defect": "N on Se's site", "site": ["Se", "2a", 0, 0.8192, 0.0285]}, "method": {"name": "r²SCAN+rVV10 supercell at one k-point, searched from several starting structures in PBEsol, corrected for its size, and set against HSE06's band edges", "program": "VASP 6.6.1, with our DFT code for the band edges and the permittivity, and pydefect 0.10.1 for the correction", "known_error": "Twenty-four acceptors' levels were 0.26 eV from measured ones on average, and mostly too deep; formation energies were 0.5 eV off for Schottky and Frenkel pairs, nearly all in halides, and a like calculation of neutral oxygen vacancies was 0.8 eV off."}, "notes": ["Only the nearest neighbours are listed, so longer bonds may be left out.", "The remaining notes are on the crystal's structure and ground state.", "r²SCAN+rVV10 puts Cu's and Ag's filled d levels too high, so such a compound's gap is typically 0.6 to 1.1 eV too narrow, and can close."], "caution": "Some of these results are doubtful; see the notes after them.", "structure": {"cell": {"a": 8.137, "b": 7.531, "c": 6.805}, "sites": [["Ag", "2a", 0, 0.1641, 0], ["Ag", "4b", 0.203, 0.2804, 0.3669], ["Sb", "2a", 0, 0.8039, 0.3981], ["Se", "2a", 0, 0.0964, 0.5783], ["Se", "2a", 0, 0.8192, 0.0285], ["Se", "4b", 0.2454, 0.6238, 0.5025]], "relaxed_in": "r²SCAN+rVV10", "starting_structure": "a guess, made by putting other elements into another crystal's structure, and relaxing or resizing it with learned potentials"}, "values": {"stable_charges": null, "transition_levels": null, "formation_energy_with_fermi_level_at_valence_band_top_eV": null, "formation_energy_with_fermi_level_in_mid_gap_eV": null}, "ground_state": {"method": "r²SCAN+rVV10", "program": "our DFT code", "energy_above_hull_meV_per_atom": 46, "magnetic_order": "none"}, "notes_on_the_results": {"notes": ["Charges from +1 to −1 were calculated, in a supercell of 48 atoms whose images lie 10.2 Å apart. There, at one mean-value k-point, away from Γ, VASP relaxed eleven defect structures with PBEsol, and then, with r²SCAN+rVV10, the best at each charge that the defect held. A relaxation stops, often at its first step in the second functional, once it is predicted to gain under 4 meV more in the first or 8 meV in the second, and that gain is counted. One that runs out of steps may have up to 50 meV left. The size correction (after Kumagai and Oba) uses a static permittivity of 11.6 to 12.3 by axis, from our DFT code's perturbation theory with r²SCAN. That functional gives this crystal a direct gap of only 0.37 eV, so the permittivity is a rough one, from a coarse k-mesh that avoids the points of high symmetry. Of three sites it is on the one that is lowest at a charge of −1, by 0.00 and 0.10 eV in PBEsol. Its other charges were started only there, and on another site its levels may differ.", "The band edges are HSE06's, by our DFT code, 0.9 eV apart. Aligned by the mean electrostatic potential, HSE06's valence-band top lies 0.34 eV below r²SCAN+rVV10's, and its conduction-band bottom 0.21 eV above r²SCAN+rVV10's, whose gap is 0.33 eV with the supercell's settings. These values leave out spin–orbit coupling, which hardly changes the ground state's gap. Unless it is said below, a deep level stays put while those edges move, so its depth changes by that edge's shift.", "The defect's levels aren't settled, since at a charge of +1 the whole cell rearranged. Started from the same rearrangement, the perfect supercell gains nothing that matters in PBEsol, so the rearrangement is the defect's own, and reaches too far for this cell.", "The study goes on without counting those runs of the defect, so none of the numbers below is settled. As the Fermi level rises through the gap, the defect's charge goes from 0 to −1. (0/−1) lies 0.48 eV above the valence-band top and 0.39 eV below the conduction-band bottom. A missing state could only deepen the acceptor level.", "At a charge of −1, it has 1 Sb at 1.95 Å and 3 Ag at 2.18 to 2.21 Å, where Se had 1 Sb at 2.52 Å and 3 Ag at 2.61 to 2.76 Å, and lies 0.4 Å off the site, and one Ag atom has moved 1.0 Å towards the defect's site. At a charge of 0, with one unpaired electron and 56% of the atoms' spin on one N and two Ag, it has 1 Sb at 1.99 Å and 3 Ag at 2.12 to 2.22 Å, where Se had 1 Sb at 2.52 Å and 3 Ag at 2.61 to 2.76 Å, and lies 0.5 Å off the site, and one Ag atom has moved 1.1 Å towards the defect's site.", "Formation energy, not settled: 3.55 eV with the Fermi level in mid-gap (3.55 eV at the valence-band top and 3.16 eV at the conduction-band bottom), under the conditions of growth that favour the defect most, with chemical potentials, counted from the elements at 0 K, of −1.03 eV for N and −0.05 eV for Se, in equilibrium with N₂ gas at 1000 K and 1 bar, solid AgSe₂ (structure by analogy) and solid Ag₂Se from the Materials Project. These energies put the crystal 46 meV per atom above its competing phases of other formulas, so it is taken as level with them, which narrows the chemical potentials' range or fixes them.", "At a charge of −1 the defect can capture a hole from the valence-band top, which frees 0.48 eV. Its luminescence isn't settled, since its levels aren't, so these numbers are only for information. The atoms then move, by 6.2 amu^½ Å in mass-weighted distance, and give 0.15 eV to phonons, so the emission peaks at 0.33 eV. Of that relaxation, 0.03 eV is the correction for the cell's size, mostly for the ions' polarisation beyond it. The motion and its forces are only those within the cell. By the forces that set off that motion, the phonons' mean energy is 22 meV, and so the Huang–Rhys factor is 6.8. That makes the band 0.14 eV wide at half its height in the cold, and 0.22 eV at 300 K. The two states' parabolas cross 0.18 eV up, which is the classical barrier to capture without light. Any error in HSE06's gap passes into these energies.", "At a charge of +1 at least one starting structure didn't settle, or rearranged the whole cell, and is left out.", "These further numbers aren't settled. Another state at a charge of +1 isn't counted, since the whole cell rearranged. If it is counted, then by r²SCAN+rVV10's own states, at +1, 0 and −1, the uncounted state at a charge of +1 misses being stable by 0.32 eV.", "The test by which the rearrangement is called the defect's own counts from a perfect supercell that had already rearranged with no defect. By PBEsol, that cell's atoms had moved by 0.26 Å in the root mean square, and it had fallen by 0.39 eV (8 meV per atom). So at the search's rough settings the crystal itself isn't stable, and the rearrangement may not be the defect's own.", "The remaining notes are on the crystal's structure and ground state.", "The crystal's relaxation moved far from the starting structure.", "The ground state's band edges weren't searched for again with spin–orbit coupling, so its gap with that may be too wide."]}, "run_times": {"this_property": ["Our DFT code, r²SCAN single point, 2 runs (16 atoms): 21 s (24 k-points) and 41 s (96 k-points) on 4 vCPUs (AMD EPYC).", "Our DFT code, r²SCAN single point with band energies (16 atoms, 54 k-points, bands at 63 k-points): 28 s on 16 vCPUs (AMD EPYC).", "Our DFT code, r²SCAN single point with band energies, 2 runs (16 atoms, 54 k-points): 34 s (bands at 9 k-points) and 35 s (bands at 7 k-points) on 4 vCPUs (AMD EPYC).", "Our DFT code, HSE06 single point with band energies (16 atoms, 36 k-points, bands at 2 k-points): 5.0 min on 16 vCPUs (AMD EPYC).", "Our DFT code, HSE06 single point (16 atoms, 36 k-points): 5.2 min on 16 vCPUs (AMD EPYC).", "Our DFT code, r²SCAN single point with band energies (16 atoms, 54 k-points, bands at 4 k-points): 24 s on 4 vCPUs (AMD EPYC).", "Our DFT code, r²SCAN DFPT permittivity and Born charges with their ground state (16 atoms, 24 k-points): 6.6 min on 16 vCPUs (AMD EPYC).", "Our DFT code, r²SCAN DFPT Γ-point phonons with their ground state (16 atoms, 24 k-points): 52 min on 16 vCPUs (AMD EPYC).", "pydefect, finite-size charge corrections, 12 runs: 2 to 3 s each on 4 vCPUs, summing to 33 s.", "Its runs, timed or not, include those on the perfect crystal, and any on an element, but not those behind its hull of competing phases."]}}